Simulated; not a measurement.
{"formula": "YCoSi", "space_group": "Pnma", "property": "magnetic ordering temperature, exchange couplings and magnons", "method": {"name": "r²SCAN linear response, with a classical Monte Carlo", "program": "The DFT code and UppASD 6.0.2"}, "notes": ["The spins are turned slightly, with all the electrons free to relax, and the energy is mapped on E = −Σ J e·e over pairs of unit vectors, so a positive J favours parallel spins.", "The model leaves out anisotropy, which can hold a collinear order against a small gain.", "The Curie–Weiss temperature is much rougher than an ordering temperature, and can have the wrong sign where couplings compete.", "A coupling's neighbours are the number of such pairs that an atom of its first site has, on average.", "The remaining notes are on the crystal's structure and ground state.", "r²SCAN can give a metal moments that are too large, or that the real one lacks, and can choose the wrong order."], "caution": "Some of these results are doubtful; see the notes after them.", "structure": {"cell": {"a": 6.907, "b": 4.207, "c": 6.933}, "sites": [["Y", "4c", 0.0192, 0.25, 0.193], ["Co", "4c", 0.3473, 0.25, 0.9311], ["Si", "4c", 0.194, 0.25, 0.603]], "relaxed_in": "r²SCAN", "starting_structure": "a calculated one from the Materials Project"}, "values": {"neel_temperature_K": 196, "mean_field_temperature_K": 306, "curie_weiss_temperature_K": -226, "model_keeps_the_order": false, "magnon_bandwidth_meV": null, "mean_spins_with_what_they_induce_μB": {"Co": 0.85}, "chief_couplings": [{"pair": "Co–Co", "distance_Å": 3.13, "neighbours": 2, "spins": "parallel", "J_meV": 19.2}, {"pair": "Co–Co", "distance_Å": 4.21, "neighbours": 2, "spins": "parallel", "J_meV": -15.4}, {"pair": "Co–Co", "distance_Å": 4.27, "neighbours": 4, "spins": "opposed", "J_meV": -11.7}, {"pair": "Co–Co", "distance_Å": 4.27, "neighbours": 2, "spins": "opposed", "J_meV": -4.2}, {"pair": "Co–Co", "distance_Å": 5.99, "neighbours": 4, "spins": "opposed", "J_meV": -1.9}, {"pair": "Co–Co", "distance_Å": 6.88, "neighbours": 4, "spins": "opposed", "J_meV": -1.4}, {"pair": "Co–Co", "distance_Å": 7.32, "neighbours": 4, "spins": "opposed", "J_meV": -0.7}]}, "ground_state": {"method": "r²SCAN", "program": "dft", "energy_above_hull_meV_per_atom": null, "magnetic_order": "antiferromagnetic"}, "notes_on_the_results": {"notes": ["In this calculation it is a metal.", "All of one atom's couplings add up to: Co +78.7 meV. In such a sum each counts as positive where it favours this order. The model fades them out between 12 and 24 Å, and each sum is of the faded ones, though the chief couplings are given whole. In the model, parallel spins lie 69 meV per spin above this order, with the structure held.", "Cooled in UppASD, the model ends in a spiral or canted state, 0.18 meV per spin below this order. That gain is 0.4% of the cooled state's energy. In that state the Co–Co pairs at 3.13 Å that are parallel in this order have a mean cosine of +0.95, and the Co–Co pairs at 4.21 Å that are parallel in this order have a mean cosine of +0.81.", "In a classical Monte Carlo (UppASD) the cooled state orders at 196 K, against 306 K in mean field. That state isn't the collinear order that was calculated, but is nearly level with it and has no net moment either, so its temperatures are taken for the crystal's. Moments this small change their size as they turn, which the model leaves out, so the temperatures may be wrong by a factor of two or more. Couplings that oppose this order cancel 39% of those that favour it. The Monte Carlo's figure is sensitive to errors in that share.", "The response is on a k-mesh of 432 points, with a smearing of 0.1 eV.", "A metal's distant couplings converge slowly. In our test on 142 metals of up to 16 atoms, by the force theorem, a k-mesh 1.5 times as fine, with the couplings faded out by 36 Å, changed the mean-field temperature by a median 1%. It changed those stiffnesses and magnon speeds that we would give as values by a median 3%, and one in ten by over 14%, and it reversed the order's stability against small turns in 9 of the metals.", "The remaining notes are on the crystal's structure and ground state.", "The energy above the hull isn't given, since it didn't pass our checks."]}, "run_times": {"this_property": ["r²SCAN single point (12 atoms, 72 k-points, spin-polarised, light settings): 18 s on 4 vCPUs (Intel Xeon).", "r²SCAN single point with exchange couplings (12 atoms, 432 k-points, spin-polarised): 11 min on 16 vCPUs (Intel Xeon).", "UppASD, classical Heisenberg Monte Carlo temperature scan with the model's ground state (4 spins and 2,296 couplings per cell, supercells of some thousands of spins): 13 min on 4 vCPUs (AMD EPYC).", "Together these used 3.8 vCPU-hours."]}}